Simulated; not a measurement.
{"formula": "Ni3TeO6", "space_group": "R3", "property": "phonon spectrum", "method": {"name": "harmonic phonons by finite displacements in r²SCAN+U", "program": "The DFT code for the forces and phonopy 4.13 for the interpolation, with our own scripts for the force constants and sums", "known_error": "In our tests of r²SCAN on magnetic insulators, mostly with a U, the highest optical frequency at Γ, without any longitudinal shift, was typically 1% from the measured one and at worst 35% (17 crystals), and the entropy, which lacks the spins' part, up to 22% too low (4)."}, "notes": ["The force constants are from frozen waves at 8 distinct wavevectors, on a superlattice that is at least 14 Å across.", "The LO–TO splitting is from Born charges and ε∞ found by perturbation theory with PBEsol+U, on the crystal as relaxed in PBEsol+U, with a U of 6.2 eV on Ni, so the longitudinal modes and the highest frequency are less sure than the rest.", "The optical frequencies at Γ are without the shift of the longitudinal modes.", "The sums over the modes are given whether or not the crystal survives to each temperature, and leave out anharmonicity, thermal expansion and the spins' part.", "An instability between the calculated wavevectors could be missed, as could a weak one to a uniform strain.", "The Debye temperature is that of a Debye spectrum with the same mean frequency, and can lie far from the usual one, which rests on the sound waves.", "The dispersion's lines are in the reciprocal axes of the conventional cell, and run from Γ up to the wave that doubles the primitive cell. A point with * is interpolated, which is least sure for the lowest branches, and can make a real mode imaginary. At ζ = 0 the longitudinal modes have their shift for that direction.", "Wavevectors q are in the reciprocal axes of the conventional cell.", "The values leave out spin–orbit coupling.", "The remaining notes are on the crystal's structure and ground state.", "In our tests on oxides of divalent Mn or Ni, the gap in r²SCAN with a U was mostly too narrow, by up to 1.8 eV.", "r²SCAN+U can choose the wrong magnetic order, or give one to a crystal that really has none."], "structure": {"cell": {"a": 5.117, "c": 13.805}, "sites": [["Ni", "3a", 0, 0, 0], ["Ni", "3a", 0, 0, 0.2026], ["Ni", "3a", 0, 0, 0.4933], ["Te", "3a", 0, 0, 0.694], ["O", "9b", 0.0309, 0.6916, 0.7641], ["O", "9b", 0.0406, 0.3706, 0.2694]], "relaxed_in": "r²SCAN+U (U = 2.4 eV on Ni)", "starting_structure": "a measured one from the Crystallography Open Database"}, "values": {"has_imaginary_modes": false, "highest_frequency_cm-1": 708, "optical_frequencies_at_gamma_cm-1": [174, 214, 216, 216, 227, 227, 277, 277, 278, 310, 310, 356, 356, 366, 413, 443, 446, 446, 500, 500, 531, 583, 583, 628, 646, 646, 679], "highest_longitudinal_frequency_at_gamma_cm-1": 696, "frequencies_at_zone_boundary_cm-1": {"q = (0, 0, 3/2)": [109, 109, 151, 151, 172, 180, 203, 245, 245, 263, 281, 281, 327, 327, 356, 356, 366, 410, 446, 446, 497, 497, 502, 557, 601, 601, 633, 633, 672, 708], "q = (1/2, 0, 1/2)": [119, 121, 136, 153, 178, 186, 223, 225, 245, 256, 268, 282, 298, 311, 353, 364, 388, 404, 423, 465, 473, 495, 504, 580, 586, 603, 622, 654, 678, 691], "q = (0, 1/2, 1)": [119, 131, 162, 165, 172, 178, 199, 215, 230, 235, 279, 289, 314, 322, 359, 373, 379, 386, 437, 471, 483, 494, 506, 562, 594, 625, 630, 644, 673, 679]}, "dispersion_cm-1": {"(ζ, 0, 0)": {"ζ = 0": [0, 0, 0, 174, 214, 216, 216, 227, 229, 277, 278, 279, 310, 313, 356, 364, 366, 413, 443, 446, 475, 500, 531, 560, 583, 595, 628, 646, 679, 696], "ζ = 3/4": [102, 107, 158, 166, 173, 181, 211, 215, 236, 266, 277, 287, 314, 323, 351, 366, 378, 400, 444, 460, 475, 499, 511, 556, 598, 603, 632, 644, 674, 695], "ζ = 3/2": [119, 131, 162, 165, 172, 178, 199, 215, 230, 235, 279, 289, 314, 322, 359, 373, 379, 386, 437, 471, 483, 494, 506, 562, 594, 625, 630, 644, 673, 679]}, "(ζ, ζ, 0)": {"ζ = 0": [0, 0, 0, 174, 214, 216, 216, 227, 229, 277, 278, 279, 310, 313, 356, 364, 366, 413, 443, 446, 475, 500, 531, 560, 583, 595, 628, 646, 679, 696], "ζ = 1/3*": [127, 139, 146, 151, 169, 182, 193, 224, 243, 256, 275, 282, 303, 316, 358, 372, 382, 398, 425, 471, 476, 493, 501, 570, 592, 616, 624, 655, 676, 680], "ζ = 1/2": [119, 131, 162, 165, 172, 178, 199, 215, 230, 235, 279, 289, 314, 322, 359, 373, 379, 386, 437, 471, 483, 494, 506, 562, 594, 625, 630, 644, 673, 679]}, "(0, 0, ζ)": {"ζ = 0": [0, 0, 0, 174, 216, 216, 220, 227, 227, 277, 277, 310, 310, 311, 356, 356, 378, 413, 446, 446, 484, 500, 500, 561, 583, 583, 646, 646, 676, 696], "ζ = 3/4*": [64, 65, 113, 175, 184, 187, 210, 238, 238, 278, 284, 293, 314, 322, 351, 362, 371, 412, 446, 448, 493, 498, 500, 559, 589, 592, 640, 641, 673, 703], "ζ = 3/2": [109, 109, 151, 151, 172, 180, 203, 245, 245, 263, 281, 281, 327, 327, 356, 356, 366, 410, 446, 446, 497, 497, 502, 557, 601, 601, 633, 633, 672, 708]}}, "density_of_states": {"bin_width_cm-1": 40, "percent_of_modes": [0, 1, 3, 7, 10, 9, 7, 10, 5, 9, 4, 7, 7, 1, 6, 7, 7, 3]}, "mean_frequency_cm-1": 376, "mean_frequency_by_element_cm-1": {"Ni": 225, "Te": 257, "O": 471}, "debye_temperature_of_the_mean_frequency_K": 722, "widest_gap_cm-1": 21, "branch_groups": [{"branches": 14, "range_cm-1": [0, 329], "kinetic_energy_percent": {"Ni": 60, "O": 24, "Te": 16}}, {"branches": 4, "range_cm-1": [350, 413], "kinetic_energy_percent": {"O": 87}}, {"branches": 5, "range_cm-1": [420, 531], "kinetic_energy_percent": {"O": 92}}, {"branches": 5, "range_cm-1": [549, 657], "kinetic_energy_percent": {"O": 95}}, {"branches": 2, "range_cm-1": [672, 708], "kinetic_energy_percent": {"O": 94}}], "zero_point_energy_meV_per_atom": 69.9, "vibrational_free_energy_meV_per_atom": {"50 K": 70, "100 K": 69, "200 K": 62, "298 K": 48, "600 K": -30, "1000 K": -190}, "vibrational_entropy_J_per_K_mol_atoms": {"50 K": 0.6, "100 K": 3.2, "200 K": 10.4, "298 K": 17.0, "600 K": 31.9, "1000 K": 44.0}, "isochoric_heat_capacity_J_per_K_mol_atoms": {"50 K": 1.7, "100 K": 6.5, "200 K": 14.4, "298 K": 18.7, "600 K": 23.0, "1000 K": 24.2}, "isochoric_specific_heat_at_298_K_J_per_g_K": 0.468, "mean_on_site_force_constant_N_per_m": {"Ni": 200, "Te": 696, "O": 230}, "rms_displacement_along_one_axis_at_298_K_Å": {"Ni": 0.064, "Te": 0.051, "O": 0.069}, "rms_displacement_along_one_axis_at_0_K_Å": {"Ni": 0.038, "Te": 0.027, "O": 0.051}, "rms_displacement_by_axis_at_298_K_Å": {"Ni": {"c": 0.067, "perpendicular to c": 0.063}, "Te": {"c": 0.051, "perpendicular to c": 0.05}, "O": {"c": 0.072, "perpendicular to c": 0.068}}}, "measured": ["The measured highest Raman-active phonon that isn't an LO mode is 693 cm⁻¹, at 4 K, by Raman scattering, on a single crystal (Skiadopoulou et al., Physical Review B, 2017).", "A measured frequency includes anharmonicity, which a harmonic one leaves out, and a mode that the measurement doesn't see can lie higher.", "Measured: highest zone-centre phonon 693 cm⁻¹ (single crystal, 4 K, polarized Raman)."], "ground_state": {"method": "r²SCAN+U", "program": "dft", "energy_above_hull_meV_per_atom": 0, "magnetic_order": "antiferromagnetic"}, "notes_on_the_results": {"notes": ["The zone's boundary is listed only where a wave doubles the cell. The softest mode there has 47% of its kinetic energy on Te, 32% on Ni and 22% on O, and moves the atoms mostly perpendicular to c.", "The forces are those of its calculated antiferromagnetic order at 0 K."]}, "run_times": {"this_property": ["r²SCAN+U single point, 213 runs (spin-polarised): from 32 s (20 atoms, 144 k-points) to 4.3 min (80 atoms, 36 k-points) on 16 vCPUs, summing to 8.7 h.", "PBEsol+U single point (20 atoms, 49 k-points, spin-polarised): 16 s on 4 vCPUs (AMD EPYC).", "PBEsol+U single point (20 atoms, 242 k-points, spin-polarised): 14 s on 16 vCPUs (AMD EPYC).", "PBEsol+U relaxation (20 atoms, 49 k-points, spin-polarised, 5 steps): 10 s on 16 vCPUs (AMD EPYC).", "PBEsol+U single point with band energies, 3 runs (20 atoms, 242 k-points, spin-polarised): from 18 s (bands at 18 k-points) to 31 s (bands at 47 k-points) on 16 vCPUs (AMD EPYC), summing to 67 s.", "PBEsol+U DFPT permittivity and Born charges with their ground state (20 atoms, 81 k-points, 200-point k-mesh for the field's response in a reduced basis, spin-polarised): 4.2 min on 16 vCPUs (AMD EPYC).", "phonopy, phonon spectrum and thermal properties from given force constants (10 atoms): 8 s on 4 vCPUs (AMD EPYC).", "phonopy, phonon density of states from given force constants (10 atoms): 4 s on 4 vCPUs (AMD EPYC).", "phonopy, phonon dispersion from given force constants (10 atoms): 2 s on 4 vCPUs (AMD EPYC).", "Together these used 140 vCPU-hours."]}}